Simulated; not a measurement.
{"formula": "TiAuIn", "space_group": "F-43m", "property": "orbital make-up of the electronic states", "method": {"name": "r²SCAN, with Löwdin's projections of the states", "program": "our DFT code", "known_error": "In our tests on 61 crystals, our DFT code and VASP agreed within 0.05 eV on a centre and 1 point on a share nine times in ten, but another choice of orbitals often changes a share by 10 to 60% of itself, and typically moves a centre by 0.1 eV, or by 0.3 for an early metal's d and 0.7 for a metal's p."}, "notes": ["Our DFT code projects the states on free atoms' orbitals, made orthogonal by Löwdin's method, and our own script averages over energy, so counts and shares are approximate.", "A shell's centre is the mean energy of the middle 80% of its filled states, over all its element's atoms, and its marks are the means around their 10% and 90% points. Its count includes its share of the bonds, so a formally empty shell has one too.", "Energies are from the valence-band top, and states are counted down to −12 eV, or −17 for Ti 3d, In 5s and In 5p. A shell may have gaps between its marks, so its centre is a mean and needn't be a level. Weight in a distant band can pull a mark far out, and the centre too.", "The shares of the highest filled and the lowest empty state are means over any states that are degenerate with them. Those within 0.3 eV can differ, since a flatter band nearby can outweigh that state.", "The rest of the states lies in shells that aren't named, such as most elements' outer s, or in no orbital, as between the atoms. Most metals' empty p shells aren't projected on, so their neighbours' counts and shares take in part of that weight.", "These states are calculated without spin–orbit coupling, which would split Au 5d and In 5p.", "The remaining notes are on the crystal's structure and ground state.", "In an intermetallic compound, boride, carbide or silicide of a transition metal, the gap in r²SCAN can be too wide as well as too narrow."], "caution": "The crystal's structure or ground state is in some doubt; see the notes after the results.", "values": {"filled_shells": {"Ti 3d": {"electrons_per_atom": 2.8, "centre_eV": -1.34, "lower_mark_eV": -5.3, "upper_mark_eV": -0.2}, "Au 5d": {"electrons_per_atom": 9.4, "centre_eV": -5.38, "lower_mark_eV": -6.1, "upper_mark_eV": -4.7}, "In 5s": {"electrons_per_atom": 1.3, "centre_eV": -5.7, "lower_mark_eV": -8.0, "upper_mark_eV": -2.3}, "In 5p": {"electrons_per_atom": 2.6, "centre_eV": -2.35, "lower_mark_eV": -6.0, "upper_mark_eV": -0.5}}, "shares_within_0.3_eV_of_the_valence_band_top_percent": {"Ti 3d": 80, "In 5p": 13, "Au 5d": 1, "the rest": 6}, "shares_within_0.3_eV_of_the_conduction_band_bottom_percent": {"Ti 3d": 73, "In 5p": 16, "Au 5d": 9, "the rest": 2}, "shares_of_the_highest_filled_state_percent": {"Ti 3d": 91, "In 5p": 2, "Au 5d": 1, "the rest": 7}, "shares_of_the_lowest_empty_state_percent": {"Ti 3d": 67, "In 5p": 21, "Au 5d": 11, "the rest": 1}}, "structure": {"cell": {"a": 6.29}, "sites": [["Ti", "4a", 0, 0, 0], ["Au", "4c", 0.25, 0.25, 0.25], ["In", "4b", 0.5, 0.5, 0.5]], "relaxed_in": "r²SCAN", "starting_structure": "a calculated one from the Alexandria database"}, "ground_state": {"method": "r²SCAN", "program": "our DFT code", "energy_above_hull_meV_per_atom": 4, "magnetic_order": "none"}, "notes_on_the_results": {"notes": ["The remaining notes are on the crystal's structure and ground state.", "Learned potentials relaxed some other structures of this formula and put them higher, and DFT didn't calculate them, so one may still be lower."]}, "run_times": {"this_property": ["Our DFT code, r²SCAN single point with density of states (3 atoms, 8×8×8 k-mesh, 15×15×15 k-mesh for the density of states): 10 s on 4 vCPUs (AMD EPYC)."]}}